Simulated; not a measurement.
{"formula": "NiPd5As4", "space_group": "C2/m", "property": "Bader charges", "method": {"name": "r²SCAN, with Bader's analysis of the density", "program": "our DFT code", "known_error": "In our tests on over 100 crystals, our DFT code's and VASP's mean charges of an element differed by 0.01 e in the median, and by about 0.3 e at most, in perchlorates, where our DFT code's match a calculation with all the electrons."}, "notes": ["Sites are numbered by element in the order of the structure's list, and are given only where an element's atoms differ by 0.05 e or more.", "A Bader charge is not an oxidation state: in a salt it's usually smaller, and in an alloy it also counts how the atoms share the space.", "Our own script averages the atoms' charges, and gives any maximum of the density on a bond between two like atoms of a non-metal or metalloid to those atoms.", "Electrons between the atoms, as in an electride, count as an atom's unless the density has a maximum there."], "structure": {"cell": {"a": 15.759, "b": 3.681, "c": 5.686, "beta": 102.1}, "sites": [["Ni", "2a", 0, 0, 0], ["Pd", "2c", 0, 0, 0.5], ["Pd", "4i", 0.2899, 0, 0.8829], ["Pd", "4i", 0.3213, 0, 0.4127], ["As", "4i", 0.1354, 0, 0.286], ["As", "4i", 0.4342, 0, 0.1752]], "relaxed_in": "r²SCAN", "starting_structure": "a calculated one from the Alexandria database"}, "values": {"mean_charges_e": {"Ni": 0.15, "Pd": -0.08, "As": 0.07}, "charges_of_unlike_sites_e": {"Pd1": 0.01, "Pd2": -0.15, "Pd3": -0.06, "As1": 0.11, "As2": 0.03}, "mean_basin_volumes_Å3": {"Ni": 11.1, "Pd": 16.7, "As": 16.7}}, "ground_state": {"method": "r²SCAN", "program": "our DFT code", "energy_above_hull_meV_per_atom": 77, "magnetic_order": "none"}, "run_times": {"this_property": ["Our DFT code, r²SCAN single point with Bader charges (10 atoms, 675 k-points): 14 s on 16 vCPUs (AMD EPYC)."]}}